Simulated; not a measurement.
{"fragment": "Hf(CH3)2", "formula": "HfC2H6", "face": "HfN(100)", "about": "Part of a network of reactions for the thermal atomic layer deposition of HfN on itself. The slab was cut from the crystal at rev-vdW-DF2's lattice (a = 4.529 Å), and is 6.9 Å thick, with its lowest 50% of atoms held and Hf and N outermost. In rev-vdW-DF2 it had the lowest surface energy of 6 endings with the film's own formula, of 6 low-index faces that aren't polar, each in its smallest cell. In rev-vdW-DF2's tests of this slab with Cl, CO and an adatom, a finer k-mesh than the energies' moved an energy of adsorption by up to 0.02 eV (1.1%), a wider cell (where the site was the same) by 0.01 eV (0.6%), and more held layers by 0.07 eV (3.0%), where the percentages are of those energies' mean size. Its low work function can bring the program's warning of density in the vacuum, but 7.5 Å more vacuum moved the energies of NH₃, NH₂ and Br by at most 0.001 eV (0.1% of their binding). Vibrations are taken on a rigid slab, so by the reduced mass the stretch of a bond to one of its N, other than H's, can be a quarter or more too low.", "method": "Plane-wave PAW DFT. rev-vdW-DF2 made the structures and vibrations, from starts that learned potentials proposed, and r²SCAN+rVV10, optB88-vdW and RPBE are single points on those structures. optB88-vdW is close kin to rev-vdW-DF2, so their agreement shows little, and RPBE has no dispersion, so it binds large fragments too weakly. A star marks what is adsorbed. Each fragment is alone in its cell on a clean face, where a film that grows is crowded and rough. Energies are electronic, with no zero-point energy unless they say so. The slab is Hf40N40, with its lowest 40 atoms held, in a cell of 1.03 nm² by 25 Å, with a dipole correction. Its k-mesh is 2×2 shifted for structures and 3×3 for energies, which are extrapolated from a Gaussian smearing of 0.2 eV. Each energy had a search for lower electronic states. rev-vdW-DF2's also tested for a magnet, and the other methods have spin only where it found one. Free molecules and solids were relaxed in rev-vdW-DF2 too, in cells and meshes of their own, and each method has one cutoff for them and the slab. Atoms count as bonded within 1.22 times the sum of their covalent radii plus 0.1 Å, and hollows of different stacking aren't told apart. Wavenumbers are with the slab held still, so by the reduced mass the stretch of a bond to one of its atoms is too low, by up to about half where that atom is much the lighter.", "search": "The learned potential PET-MAD relaxed 112 starts, which were made by docking it at random sites. It then tried 64 changes to the lowest. Another learned potential relaxed 144 more starts. DFT relaxed 2 of the proposed structures.", "known_errors": ["Against 9 binding energies of H, O and small molecules on Ru, Rh and Ir, derived from measurements, the mean absolute error was 0.33 eV (29% of the mean size) in rev-vdW-DF2, 0.49 (43%) in r²SCAN+rVV10, 0.33 (29%) in optB88-vdW and 0.29 (25%) in RPBE. In rev-vdW-DF2, all of them were too strong. RPBE's error is mostly that of NH₃ and two alkanes, which it binds too weakly or not at all. In rev-vdW-DF2, 7 differences between them of over 0.2 eV (0.61 on average) were 25% off, and 100% had the right sign. So rev-vdW-DF2 missed our pass mark (0.2 eV and 25%, with differences under 50% off and 85% right in sign). Trends between faces are barely tested. No measured case had a halogen, a precursor or a large ligand, or was on Mo or a compound.", "In all 26 whole reactions that were checked against tabulated enthalpies (of metal halides, carbonyls and RuO₄), all four methods put the way from the gaseous precursor to the film too far uphill, by a mean 1.6 to 1.9 eV a molecule (47% to 57% of the mean size). Their spread doesn't show this error, and how it's shared among the steps is unknown.", "A random 75 early fragments were searched again, about three times as hard and from another seed. In rev-vdW-DF2 that found a state over 0.1 eV lower (3% of a mean formation energy) in 6 of them, by at most 0.8 eV. The larger ones among them had had about 50 to 65 starts on PET-MAD, where later ones have 112."], "formation_energy_eV": {"reaction": "Hf(solid) + 2 CH4(g) → Hf(CH3)2* + H2(g)", "rev-vdW-DF2": 0.65, "r²SCAN+rVV10": 0.41, "optB88-vdW": 0.49, "RPBE": 1.67, "range": "1.26 eV, 157% of their mean size (0.24 eV without RPBE)", "signs": "agree"}, "in_rev-vdW-DF2": {"bonded": "Hf to 4 Hf and 1 N; C to 1 Hf (×2)", "bonds_to_the_slab_Å": {"Hf1–N(s)": [2.06], "Hf1–Hf(s)": [3.08, 3.08, 3.11, 3.11], "C2–Hf(s)": [2.5], "C6–Hf(s)": [2.5]}, "own_bonds_Å": {"Hf1–C2": 2.26, "C2–H3": 1.13, "C2–H4": 1.12, "C2–H5": 1.1, "Hf1–C6": 2.26, "C6–H7": 1.1, "C6–H8": 1.12, "C6–H9": 1.12}, "bader_charge_e": -0.26, "bader_charges_e": {"Hf1": 1.11, "C2": -0.63, "H3": -0.04, "H4": -0.04, "H5": 0.03, "C6": -0.63, "H7": 0.03, "H8": -0.04, "H9": -0.04}, "work_function_eV": {"clean": 2.87, "with_it": 2.81}, "d_band_centre_of_the_bonded_atoms_when_clean_eV": 1.44, "largest_move_of_a_slab_atom_Å": 0.12, "wavenumbers_cm-1": "69 93 114 134 154 233 260 268 294 320 325 404 476 497 507 1095 1102 1369 1373 1382 1387 2700 2705 2763 2770 3007 3009", "structure_Å": "Hf1 0.00 0.00 2.01; C2 -1.98 0.99 2.47; H3 -1.29 1.66 3.06; H4 -2.10 0.04 3.06; H5 -2.96 1.48 2.51; C6 1.98 -0.99 2.47; H7 2.96 -1.48 2.50; H8 2.10 -0.04 3.06; H9 1.29 -1.66 3.06; Hf(s) -2.07 1.04 -0.03; Hf(s) -1.04 -2.08 -0.05; Hf(s) 1.04 2.08 -0.05; Hf(s) 2.07 -1.04 -0.03; N(s) 0.00 0.00 -0.05"}, "run_times": ["a search for a fragment's poses with the learned potential PET-MAD (89 atoms): 538 s on 16 vCPUs (AMD EPYC).", "relaxations with a learned potential, and not DFT (89 atoms): 29 s on one shared H100.", "rev-vdW-DF2 relaxation of a slab, 3 runs (80 to 89 atoms): 41 to 355 s each on 16 vCPUs (AMD EPYC, Intel Xeon).", "rev-vdW-DF2 single point on a slab, with a search for lower electronic states, 3 runs (80 to 89 atoms): 50 to 641 s each on 16 vCPUs (AMD EPYC, Intel Xeon).", "r²SCAN+rVV10 single point on a slab, with a search for lower electronic states, 2 runs (80 to 89 atoms): 185 to 362 s each on 16 vCPUs (AMD EPYC, Intel Xeon).", "optB88-vdW single point on a slab, with a search for lower electronic states, 2 runs (80 to 89 atoms): 68 to 179 s each on 16 vCPUs (AMD EPYC, Intel Xeon).", "RPBE single point on a slab, with a search for lower electronic states, 2 runs (80 to 89 atoms): 60 to 72 s each on 16 vCPUs (AMD EPYC).", "rev-vdW-DF2 force constants of an adsorbate by finite differences in the DFT code, 2 runs (89 atoms): 673 to 1,343 s each on 16 vCPUs (Intel Xeon)."]}